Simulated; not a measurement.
{"material": "amorphous TeO₂", "defect": "holes trapped by the film itself, singly and as a closed-shell pair", "method": "These results are calculated by density functional theory, in the hybrid HSE06 unless a key names another functional. The film is modelled by 6 periodic cells, with no surface, which were chosen from 8 for a low energy and a wide gap. First the learned potential PET-MAD-S 1.6 quenched them from the melt at about 50 K/ps, with springs to keep hot anions from pairing. r²SCAN then aged each by keeping whichever of over 100 local disturbances lowered it, and r²SCAN+rVV10 relaxed it to zero stress. Plain r²SCAN then relaxed its atoms once more. Each site is one cell, with the deepest trap that was found in it at each charge. A pair can lie elsewhere than a single carrier, or switch several bonds, so U needn't be one trap's. Our plane-wave PAW DFT code relaxed each charge at fixed volume and spin, first in r²SCAN (500 eV) from distorted starts and from the neighbouring charges' structures, and then in HSE06 (450 eV) from the best of those, at Γ. Spin–orbit coupling and zero-point motion are left out. Charged cells have Kumagai and Oba's correction, and vertical levels that of Gake et al., both in our own code, with the film's dielectric constants from perturbation theory in r²SCAN, at Γ in one to three of its cells.", "known_error": "In our tests, mostly on vacancies, H and main-group guests in oxides and nitrides, a site's thermodynamic level in HSE06 moved by 0.05 eV in VASP at the same structures (root mean square), by 0.2 in a cell four times as large, and by 0.2 with 60% more starts, which moved a mean of six sites by 0.1. Most hardly moved, and a few by 1 eV or more. Those starts moved HSE06's vertical levels by 0.4 eV, and formation energies in both HSE06 and r²SCAN by 0.2, apart from two sites in Si₃N₄. Where we compared them, HSE06's gaps of such cells lay from about 1.5 eV under measured ones (SiO₂ and AlN) to about 1 over (Nb₂O₅), so whether a level near an edge is in a real film's gap isn't settled.", "check_against_measurements": "In HSE06, eleven vertical levels in amorphous oxides were 0.9 eV from measured absorption, photoemission and detrapping energies (root mean square), which misses our bar of 0.6, though an absorption also has the attraction that these leave out. The error in a change was 1.2 eV, against 2.1 for predicting none. HSE06's thermodynamic levels in two silicate glasses failed against redox potentials in melts: under 80% of pairs were in order, and changes were worse than predicting none. A melt compensates each charge and these cells don't, and the errors follow the defect's charge, by about 1 eV for each unit.", "definitions": "A level is the Fermi level at which two relaxed charges are equal in energy, whatever barrier lies between them. A vertical level keeps the atoms of its first charge, and has no attraction between electron and hole. Each method's edges are its own highest filled and lowest empty levels of the same cell with nothing added. They can be tail states, and they and the film's own traps can lie on the miscoordinated atoms that a fast quench leaves. U is the level at which a charge gains an electron less that at which it loses one. A carrier counts as spread if under about half of it lies in a sphere of 15 atoms' volume. So small a cell can't hold a shallow, hydrogen-like state. A state with no unpaired electron is spin-restricted. Each method has its own state of each charge, which is the lowest that it found, except that one with a spread carrier has to be 0.7 eV lower to count. Charges that weren't tried can be lower, as the film itself can trap further carriers. A bond is any contact within 0.45 Å of the covalent radii's sum that no third atom bridges at over 80°. An atom's spin or share is that in its Voronoi cell.", "charges_tried": ["+2", "+1", "0"], "site": "3 of 6", "the_host_cells_atoms_by_number_of_bonds_in_r2scan": {"O": {"1": 4, "2": 59, "3": 5}, "Te": {"3": 6, "4": 21, "5": 7}}, "structure_before_relaxing_made_from_the_r2scan_host": {"lattice_angstrom": [[11.689, 0.413, 0.108], [0.408, 12.159, -0.186], [0.103, -0.189, 11.283]], "positions_angstrom": {"O1": [3.26, 4.94, 6.33], "O2": [4.18, 8.96, 10.59], "O3": [10.74, 4.18, 10.02], "O4": [5.55, 7.62, 1.23], "O5": [5.64, 3.93, 7.05], "O6": [0.35, 11.66, 9.03], "O7": [6.47, 4.13, 11.32], "O8": [8.82, 3.0, 3.57], "O9": [9.01, 12.42, 3.95], "O10": [1.46, 7.11, 0.15], "O11": [7.77, 5.45, 6.95], "O12": [10.88, 8.06, 4.29], "O13": [7.81, 9.71, 9.44], "O14": [1.95, 4.43, 10.61], "O15": [10.85, 7.01, 6.99], "O16": [8.89, 3.19, 0.95], "O17": [8.99, 0.51, 8.38], "O18": [0.44, 1.87, 5.2], "O19": [8.43, 5.95, 0.67], "O20": [6.99, 1.53, 10.5], "O21": [9.34, 10.75, 6.12], "O22": [8.94, 6.04, 4.64], "O23": [3.32, 7.07, 8.17], "O24": [5.22, 1.36, 7.02], "O25": [9.99, 0.0, 0.33], "O26": [1.69, 9.09, 3.88], "O27": [10.62, 7.76, 0.66], "O28": [4.15, 11.23, 5.41], "O29": [8.18, 9.56, 4.22], "O30": [6.61, 2.47, 1.99], "O31": [1.73, 1.72, 9.94], "O32": [3.09, 8.32, 1.69], "O33": [6.19, 5.41, 9.15], "O34": [1.6, 1.04, 2.68], "O35": [4.72, 3.92, 3.41], "O36": [8.31, 3.49, 9.14], "O37": [-0.43, -0.4, 6.59], "O38": [5.25, 12.32, 0.53], "O39": [4.53, 6.67, 3.9], "O40": [9.64, 10.31, 2.04], "O41": [8.12, 8.68, 0.53], "O42": [9.12, 7.38, 9.28], "O43": [6.41, 10.2, 6.38], "O44": [9.87, 3.98, 5.93], "O45": [3.16, 2.78, 8.02], "O46": [11.67, 6.57, 9.51], "O47": [6.04, 2.11, 4.54], "O48": [1.32, 6.47, 2.78], "O49": [2.12, 3.72, 2.27], "O50": [3.59, 11.19, 2.5], "O51": [4.33, 10.13, 8.07], "O52": [3.75, 5.55, 1.47], "O53": [4.48, 1.19, 9.74], "O54": [6.17, 12.07, 3.06], "O55": [6.7, 7.77, 7.94], "O56": [3.46, 1.34, 4.48], "O57": [1.02, 9.96, -0.29], "O58": [2.28, 9.59, 6.5], "O59": [5.37, 9.34, 3.53], "O60": [10.89, 2.61, 7.91], "O61": [13.44, 7.4, 5.84], "O62": [10.43, 5.86, 2.52], "O63": [10.73, 1.4, 2.59], "O64": [6.58, 7.69, 5.28], "O65": [7.82, 2.35, 6.4], "O66": [0.48, 2.58, 0.81], "O67": [7.73, 11.53, 0.38], "O68": [3.0, 11.38, 9.91], "Te69": [7.51, 4.32, 1.57], "Te70": [2.09, 5.96, 7.38], "Te71": [4.98, 1.97, 2.93], "Te72": [4.38, 9.57, 6.23], "Te73": [6.7, 0.92, 5.91], "Te74": [9.26, 10.42, 0.15], "Te75": [0.16, 5.71, -0.1], "Te76": [0.6, 11.78, -0.38], "Te77": [10.84, 6.19, 4.36], "Te78": [8.11, 4.29, 5.34], "Te79": [9.74, 10.68, 4.1], "Te80": [10.57, 11.31, 7.82], "Te81": [9.13, 7.36, 1.74], "Te82": [5.95, 5.99, 7.35], "Te83": [7.79, 8.96, 6.11], "Te84": [2.77, 12.04, 4.05], "Te85": [2.89, 9.55, 9.37], "Te86": [10.13, 6.02, 8.36], "Te87": [2.26, 3.03, 0.23], "Te88": [6.46, 3.32, 9.58], "Te89": [9.98, 2.54, 9.64], "Te90": [4.12, 3.04, 6.4], "Te91": [8.81, 1.54, 2.38], "Te92": [10.5, 1.92, 6.14], "Te93": [3.95, 7.2, 0.35], "Te94": [7.35, 7.98, 9.83], "Te95": [6.05, 7.59, 3.32], "Te96": [1.2, 8.15, 1.98], "Te97": [6.43, 12.06, 10.26], "Te98": [5.39, 10.77, 1.97], "Te99": [0.35, 2.43, 2.8], "Te100": [0.9, 8.7, 5.53], "Te101": [2.93, 0.85, 8.75], "Te102": [3.2, 5.15, 3.25]}}, "gap_in_hse06_ev": 3.94, "gap_in_r2scan_ev": 3.1, "levels": [{"charges": "+2/+1", "above_valence_edge_in_hse06_ev": 1.91, "below_conduction_edge_in_hse06_ev": 2.03, "above_valence_edge_in_r2scan_ev": 1.24}, {"charges": "+1/0", "above_valence_edge_in_hse06_ev": 0.81, "below_conduction_edge_in_hse06_ev": 3.14, "above_valence_edge_in_r2scan_ev": 0.35}, {"charges": "+2/0", "above_valence_edge_in_hse06_ev": 1.36, "below_conduction_edge_in_hse06_ev": 2.59, "above_valence_edge_in_r2scan_ev": 0.79}], "vertical_levels": [{"from_charge": "+2", "to_charge": "+1", "above_valence_edge_in_hse06_ev": 3.51, "below_conduction_edge_in_hse06_ev": 0.43}, {"from_charge": "+1", "to_charge": "+2", "above_valence_edge_in_hse06_ev": -0.05, "below_conduction_edge_in_hse06_ev": 3.99, "notes_on_hse06": ["Here it lies within the valence band."]}, {"from_charge": "+1", "to_charge": "0", "above_valence_edge_in_hse06_ev": 2.27, "below_conduction_edge_in_hse06_ev": 1.68}], "u_by_charge_in_hse06_ev": {"+1": -1.1}, "states_in_hse06": [{"charge": "+2", "unpaired_electrons": 0, "carriers": "bound", "lowest_of_the_charges_tried_at_fermi_levels": "below 1.36 eV", "correction_included_in_hse06_ev": 0.28, "trapped_pairs": [{"what": "two holes, on a Te that five or six short bonds show to be hexavalent", "mainly_on": [{"atom": "Te74", "bonds": "O at 1.85, O at 1.85, O at 1.87, O at 1.88, O at 1.96 Å"}]}], "unpaired_electrons_tried_in_either_method": [0], "starts": {"HSE06": 2, "r²SCAN": 12}, "largest_force_ev_per_angstrom": 0.016, "relaxed_positions_of_atoms_that_moved_over_0.15_angstrom": {"O1": [2.42, 4.79, 6.55], "O2": [4.43, 9.02, 10.54], "O3": [10.94, 4.11, 9.89], "O5": [4.8, 4.32, 7.8], "O6": [0.5, 11.44, 8.9], "O7": [6.78, 4.04, 11.11], "O8": [8.59, 2.97, 3.26], "O10": [1.52, 6.95, 0.27], "O11": [7.52, 4.97, 7.25], "O12": [11.04, 8.07, 4.71], "O13": [8.3, 9.72, 9.72], "O15": [11.4, 6.44, 7.3], "O16": [8.87, 2.95, 0.79], "O17": [9.28, 0.64, 8.41], "O18": [0.26, 1.76, 4.99], "O19": [8.8, 5.8, 0.9], "O20": [6.86, 1.32, 10.3], "O21": [9.35, 11.01, 6.07], "O22": [9.15, 6.24, 5.52], "O23": [3.83, 6.93, 7.9], "O24": [5.19, 1.77, 6.98], "O25": [9.94, -1.03, -0.42], "O27": [10.88, 7.61, 1.21], "O28": [4.24, 11.5, 5.47], "O30": [6.49, 2.37, 1.79], "O31": [1.61, 1.59, 9.94], "O33": [6.18, 6.06, 9.23], "O35": [4.75, 3.97, 3.13], "O36": [8.64, 3.13, 9.16], "O38": [5.02, 12.44, 0.51], "O40": [9.62, 10.63, 1.93], "O41": [8.46, 8.57, 0.59], "O42": [9.09, 7.26, 9.02], "O43": [6.47, 10.37, 6.32], "O45": [2.74, 2.49, 7.76], "O46": [11.47, 6.54, 9.86], "O47": [5.98, 2.28, 4.43], "O48": [1.48, 6.54, 2.9], "O49": [2.06, 3.81, 2.15], "O50": [3.52, 11.3, 2.7], "O51": [4.42, 10.33, 8.08], "O53": [4.32, 1.09, 9.55], "O55": [6.76, 8.22, 7.91], "O56": [3.34, 1.62, 4.59], "O57": [1.22, 9.53, -0.56], "O58": [2.4, 9.81, 6.5], "O60": [11.13, 2.55, 7.83], "O61": [13.51, 7.64, 6.07], "O62": [10.29, 5.79, 3.14], "O63": [10.65, 1.29, 2.52], "O65": [7.73, 2.47, 6.33], "O66": [0.44, 2.43, 0.81], "O67": [7.44, 11.48, 0.44], "O68": [2.84, 11.23, 9.97], "Te69": [7.59, 4.09, 1.59], "Te70": [2.03, 6.25, 7.59], "Te72": [4.45, 9.8, 6.21], "Te73": [6.54, 1.13, 5.82], "Te74": [8.88, 10.33, 0.22], "Te75": [0.22, 5.56, 0.11], "Te76": [0.66, 11.29, -0.56], "Te77": [10.96, 6.21, 4.92], "Te78": [8.16, 4.43, 5.58], "Te81": [9.3, 7.15, 2.09], "Te82": [5.64, 6.07, 7.47], "Te84": [2.72, 12.25, 4.2], "Te85": [3.11, 9.44, 9.31], "Te86": [10.23, 5.72, 8.59], "Te88": [6.8, 3.07, 9.51], "Te89": [10.36, 2.34, 9.58], "Te90": [3.88, 3.26, 6.5], "Te91": [8.74, 1.39, 2.26], "Te94": [7.43, 7.9, 9.65], "Te97": [6.06, 11.99, 10.24], "Te98": [5.24, 10.82, 2.09], "Te99": [0.19, 2.34, 2.8], "Te100": [0.99, 8.92, 5.56], "Te101": [2.68, 0.74, 8.67]}}, {"charge": "+1", "unpaired_electrons": 1, "carriers": "bound", "correction_included_in_hse06_ev": 0.06, "atoms_with_most_spin": [{"atom": "Te74", "spin": 0.29, "bonds": "O at 1.86, O at 1.92, O at 1.97, O at 2.01, O at 2.19 Å"}, {"atom": "O25", "spin": 0.24, "bonds": "Te at 1.99, Te at 2.01 Å"}, {"atom": "O41", "spin": 0.17, "bonds": "Te at 1.97, Te at 2.19, Te at 2.29 Å"}, {"atom": "O13", "spin": 0.13, "bonds": "Te at 1.89, Te at 2.19 Å"}], "other_minima": [{"uncorrected_energy_over_this_in_hse06_ev": 0.21, "unpaired_electrons": 1}, {"uncorrected_energy_over_this_in_hse06_ev": 0.51, "unpaired_electrons": 1}], "unpaired_electrons_tried_in_either_method": [1], "starts": {"HSE06": 6, "r²SCAN": 9}, "largest_force_ev_per_angstrom": 0.027, "relaxed_positions_of_atoms_that_moved_over_0.15_angstrom": {"O1": [3.09, 4.9, 6.31], "O5": [5.5, 4.04, 7.21], "O6": [0.37, 11.67, 8.88], "O8": [8.7, 2.95, 3.46], "O12": [10.97, 8.1, 4.41], "O13": [8.18, 9.6, 9.65], "O19": [8.54, 5.85, 0.89], "O22": [9.01, 6.19, 4.85], "O23": [3.55, 7.06, 8.07], "O25": [9.88, -0.35, -0.1], "O27": [10.69, 7.67, 0.83], "O41": [8.18, 8.61, 0.67], "O42": [9.15, 7.09, 9.48], "O55": [6.87, 7.79, 8.03], "O57": [1.02, 9.81, -0.52], "O62": [10.5, 5.83, 2.78], "O65": [7.76, 2.53, 6.37], "O67": [7.59, 11.44, 0.44], "Te69": [7.51, 4.18, 1.68], "Te74": [9.06, 10.31, 0.24], "Te76": [0.57, 11.6, -0.56], "Te77": [10.9, 6.25, 4.63], "Te81": [9.26, 7.21, 1.96], "Te86": [10.22, 5.9, 8.42], "Te94": [7.46, 7.86, 9.89], "Te97": [6.27, 12.06, 10.27]}}, {"charge": "0", "unpaired_electrons": 0, "lowest_of_the_charges_tried_at_fermi_levels": "above 1.36 eV", "unpaired_electrons_tried_in_either_method": [0], "starts": {"HSE06": 2, "r²SCAN": 4}, "largest_force_ev_per_angstrom": 0.035}]}